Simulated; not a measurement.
{"formula": "PaNBr", "space_group": "R-3m", "property": "band gap under pressure", "method": {"name": "r²SCAN+rVV10, from cells of slightly less and more volume with the shape and atoms relaxed, at 0 K", "program": "dft", "known_error": "In our tests of r²SCAN on nine mostly stiff crystals without moments, the gap's dE/d ln V was on average 1.0 eV from the measured one and its dE/dP 7 meV per GPa, though a soft crystal's error per GPa can be many times that."}, "notes": ["Its molecules, chains or layers are only weakly bound to one another, so the modulus, and any slope per GPa, is rough.", "The slopes leave out spin–orbit coupling, which can change them.", "The remaining notes are on the crystal's structure and ground state.", "Few compounds of Pa have been made, so a missing competing phase is likelier than usual.", "Where empty 5f levels set the gap, that in r²SCAN+rVV10 can be far narrower than a hybrid functional's, and we haven't tested it against measurement."], "caution": "Some of these results are doubtful; see the notes after them.", "structure": {"cell": {"a": 3.902, "c": 29.926}, "sites": [["Pa", "6c", 0, 0, 0.2121], ["N", "6c", 0, 0, 0.1383], ["Br", "6c", 0, 0, 0.3857]], "relaxed_in": "r²SCAN+rVV10", "starting_structure": "a calculated one from the Alexandria database"}, "values": {"gap_slope_with_pressure_meV_per_GPa": -18.5, "gap_slope_with_log_volume_eV": 0.7, "least_direct_gap_slope_with_log_volume_eV": 0.57, "hydrostatic_bulk_modulus_GPa": 38.1}, "ground_state": {"method": "r²SCAN+rVV10", "program": "dft", "energy_above_hull_meV_per_atom": 0, "band_gap_eV": 0.46, "band_gap_with_spin_orbit_eV": 0.37, "magnetic_order": "none"}, "notes_on_the_results": {"notes": ["With 2% less and more volume (steps of 0.02 in ln V), and the shape and atoms relaxed, the pressure changes by +0.89 and −0.63 GPa, which is a bulk modulus of 38.1 GPa. Each 1% of volume changes a by 0.11% and c by 0.77%.", "The r²SCAN+rVV10 gap changes by −14 meV when squeezed and by +14 meV when stretched, so dE/d ln V is 0.70 eV and dE/dP is −18.5 meV per GPa.", "The least direct gap changes by −11 meV when squeezed and by +11 meV when stretched, so its dE/d ln V is 0.57 eV and its dE/dP is −14.9 meV per GPa.", "A slope of under 1 eV in the volume is within the method's error, so even its sign is unsure."]}, "run_times": {"this_property": ["r²SCAN+rVV10 relaxation in a fixed cell, 5 runs (6 atoms, 432 k-points): from 7 s (2 steps) to 39 s (1 step) on 16 vCPUs (Intel Xeon), summing to 74 s.", "r²SCAN+rVV10 single point with band energies, 3 runs (6 atoms, bands at 43 k-points): from 5 s (200 k-points) to 11 s (242 k-points) on 4 vCPUs, summing to 21 s.", "Together these used 21 vCPU-minutes."]}}